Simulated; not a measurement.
{"formula": "CaCu4Si3", "space_group": "P4/mmm", "property": "orbital make-up of the electronic states", "method": {"name": "r²SCAN, with Löwdin's projections of the states", "program": "our DFT code", "known_error": "In our tests on 61 crystals, our DFT code and VASP agreed within 0.05 eV on a centre and 1 point on a share nine times in ten, but another choice of orbitals often changes a share by 10 to 60% of itself, and typically moves a centre by 0.1 eV, or by 0.3 for an early metal's d and 0.7 for a metal's p."}, "notes": ["Our DFT code projects the states on free atoms' orbitals, made orthogonal by Löwdin's method, and our own script averages over energy, so counts and shares are approximate.", "A shell's centre is the mean energy of the middle 80% of its filled states, over all its element's atoms, and its marks are the means around their 10% and 90% points. Its count includes its share of the bonds, so a formally empty shell has one too.", "Energies are from the Fermi level, and states are counted down to −12 eV, or −17 for Si 3p. A shell may have gaps between its marks, so its centre is a mean and needn't be a level. Weight in a distant band can pull a mark far out, and the centre too.", "Densities of states are of both spins, and are converged to about 5%, except beside narrow peaks and in dips. Those at the Fermi level are averaged over about 0.1 eV, so beside a steep edge they take in its tail.", "The rest of the states lies in shells that aren't named, such as most elements' outer s, or in no orbital, as between the atoms. Most metals' empty p shells aren't projected on, so their neighbours' counts and shares take in part of that weight.", "The empty d shell of Ca is projected on for the shares, and not for the counts.", "The d shell of Ca is wide enough to take in part of the neighbours' states, so its weight at the Fermi level can be too high."], "values": {"filled_shells": {"Cu 3d": {"electrons_per_atom": 9.7, "centre_eV": -3.57, "lower_mark_eV": -4.7, "upper_mark_eV": -2.4}, "Si 3p": {"electrons_per_atom": 3.5, "centre_eV": -3.35, "lower_mark_eV": -6.3, "upper_mark_eV": -0.6}}, "states_at_the_fermi_level_per_eV_per_atom": 0.33, "mean_states_per_eV_per_atom_in_ranges_from_the_fermi_level": {"−1.5 to 0 eV": 0.42, "−0.3 to 0 eV": 0.36, "0 to 0.3 eV": 0.31, "0 to 1.5 eV": 0.24}, "shares_at_the_fermi_level_percent": {"Si 3p": 51, "Cu 3d": 21, "Ca 3d": 12, "the rest": 17}, "states_at_the_fermi_level_per_eV_per_atom_of_its_element": {"Ca 3d": 0.31, "Cu 3d": 0.14, "Si 3p": 0.45}}, "structure": {"cell": {"a": 4.014, "c": 7.514}, "sites": [["Ca", "1a", 0, 0, 0], ["Cu", "4i", 0, 0.5, 0.3257], ["Si", "1b", 0, 0, 0.5], ["Si", "2h", 0.5, 0.5, 0.156]], "relaxed_in": "r²SCAN", "starting_structure": "a calculated one from the Alexandria database"}, "ground_state": {"method": "r²SCAN", "program": "our DFT code", "energy_above_hull_meV_per_atom": 60, "magnetic_order": "none"}, "notes_on_the_results": {"notes": ["Within 1.5 eV of the Fermi level the density of states, per eV and atom and averaged over about 0.1 eV, is highest (0.51) at the lower end of that range. Within 1.5 eV of the Fermi level it is lowest (0.17) at +1.35 eV."]}, "run_times": {"this_property": ["Our DFT code, r²SCAN single point with density of states, 2 runs (8 atoms, 405 k-points, 2,304-point k-mesh for the density of states): 33 to 36 s each on 4 vCPUs (AMD EPYC).", "Of these, the runs added for the analysis of the shells (methods run: r²SCAN) used 2.4 vCPU-minutes.", "Of these, the runs added for the analysis of the Fermi level (methods run: r²SCAN) used 2.2 vCPU-minutes.", "A calculation may also rest on runs that weren't added for it."]}}